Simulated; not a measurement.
{"formula": "Sc8Zr4In", "space_group": "C2/m", "property": "plasma frequency and Fermi velocity", "method": {"name": "r²SCAN", "program": "The DFT code and BoltzTraP2 26.3.1", "known_error": "In our tests on 28 metals, its plasma frequencies missed the measured ones by 13% in the median and were mostly too high, most of all in the magnets Fe and FeSn, at 1.7 and 2.6 times the measured."}, "notes": ["BoltzTraP2 interpolated the bands from 1366 irreducible k-points. The sums over the Fermi surface are at 300 K, without spin–orbit coupling. The plasma frequency is Drude's, unscreened. All electrons are taken to have one mean free path λ, which isn't calculated. Correlations that make electrons heavier are left out.", "These are the figures of the magnetic order that is given, and can change much with that order."], "caution": "The crystal's structure or ground state is in some doubt; see the notes after the results.", "values": {"plasma_frequency_eV": 2.25, "rms_fermi_velocity_1e5_m_per_s": 2.04, "resistivity_times_mean_free_path_1e-16_ohm_m2": 21.2, "lowest_plasma_frequency_eV": 1.57, "highest_plasma_frequency_eV": 3.0, "resistivity_times_mean_free_path_along_best_axis_1e-16_ohm_m2": 12.5, "resistivity_times_mean_free_path_along_worst_axis_1e-16_ohm_m2": 38.5, "spin_polarisation_of_current_percent": -3}, "structure": {"cell": {"a": 15.654, "b": 3.217, "c": 12.81, "beta": 106.26}, "sites": [["Sc", "4i", 0.2589, 0, 0.2965], ["Sc", "4i", 0.3169, 0, 0.947], ["Sc", "4i", 0.4333, 0, 0.777], ["Sc", "4i", 0.4601, 0, 0.3876], ["Zr", "4i", 0.1203, 0, 0.8237], ["Zr", "4i", 0.1557, 0, 0.4724], ["In", "2a", 0, 0, 0]], "relaxed_in": "r²SCAN", "starting_structure": "a calculated one from the Alexandria database"}, "ground_state": {"method": "r²SCAN", "program": "dft", "energy_above_hull_meV_per_atom": 90, "magnetic_order": "ferromagnetic", "kind_of_order_is_decided_in_this_method": false}, "notes_on_the_results": {"notes": ["The plasma frequency is 3.00 eV along b, 1.92 along a and 1.57 normal to the ab plane, with a root mean square of 2.25.", "The resistivity times λ is 12.5 × 10⁻¹⁶ Ω m² along b, 28.2 at 2° from a and 38.5 at 2° from the normal to the ab plane, with a harmonic mean of 21.2.", "The mean plasma frequency is 1.57 eV for the majority spin and 1.61 eV for the minority spin, which add in squares. In these sums the two spins have 0.60 and 0.50 states per eV and atom, with root-mean-square velocities of 1.93 and 2.17 × 10⁵ m/s. With one relaxation time, the current's spin polarisation is 3%, in favour of the minority spin.", "The remaining notes are on the crystal's structure and ground state.", "The magnetic order is undecided, since the lowest states are too close to rank with confidence. DFT often gives a metal weak moments that the real one lacks, so this one's may not be real."]}, "run_times": {"this_property": ["r²SCAN single point with band energies, 8 runs (13 atoms, 324 k-points, spin-polarised): from 78 s (bands at 198 k-points) to 4.7 min (bands at 320 k-points) on 16 vCPUs, summing to 18 min.", "BoltzTraP2, band interpolation and Boltzmann transport, 4 runs (13 atoms): from 5 s (26 bands, 80 irreducible k-points) to 11 s (27 bands, 1,366 irreducible k-points) on 4 vCPUs (Intel Xeon), summing to 26 s.", "Together these used 4.8 vCPU-hours."]}}